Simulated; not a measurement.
{"formula": "Rh2IrPt", "space_group": "R-3m", "property": "Bader charges", "method": {"name": "r²SCAN, with Bader's analysis of the density", "program": "our DFT code", "known_error": "In our tests on over 100 crystals, our DFT code's and VASP's mean charges of an element differed by 0.01 e in the median, and by about 0.3 e at most, in perchlorates, where our DFT code's match a calculation with all the electrons."}, "notes": ["A Bader charge is not an oxidation state: in a salt it's usually smaller, and in an alloy it also counts how the atoms share the space.", "Our own script averages the atoms' charges, and gives any maximum of the density on a bond between two like atoms of a non-metal or metalloid to those atoms.", "Electrons between the atoms, as in an electride, count as an atom's unless the density has a maximum there.", "The values leave out spin–orbit coupling."], "structure": {"cell": {"a": 2.719, "c": 26.698}, "sites": [["Rh", "6c", 0, 0, 0.2524], ["Ir", "3a", 0, 0, 0], ["Pt", "3b", 0, 0, 0.5]], "relaxed_in": "r²SCAN", "starting_structure": "a calculated one from the Alexandria database"}, "values": {"mean_charges_e": {"Rh": 0.11, "Ir": -0.04, "Pt": -0.18}, "mean_basin_volumes_Å3": {"Rh": 13.5, "Ir": 14.5, "Pt": 15.5}}, "ground_state": {"method": "r²SCAN", "program": "our DFT code", "energy_above_hull_meV_per_atom": 21, "magnetic_order": "none"}, "notes_on_the_results": {"notes": ["The remaining notes are on the crystal's structure and ground state.", "The crystal lies 21 meV per atom above another structure of this formula, one from our own calculations in space group P4/mmm."]}, "run_times": {"this_property": ["Our DFT code, r²SCAN single point with Bader charges (4 atoms, 3,456 k-points): 43 s on 4 vCPUs (Intel Xeon)."]}}